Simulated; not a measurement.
{"formula": "C24H28N4O4", "space_group": "P-1", "property": "spin–orbit splittings at the band edges", "method": {"name": "r²SCAN with spin–orbit coupling", "program": "dft", "known_error": "In our tests on 11 semiconductors with no atom heavier than tellurium, r²SCAN's split-off energies were typically 5% under the measured ones (in Carrier and Wei, arXiv:cond-mat/0403409), while its gaps are usually too narrow, and its spin splittings have had only one test against measurement (Sakano et al., arXiv:1205.3005)."}, "notes": ["The bands, and so the gap, were made self-consistent with spin–orbit coupling, with no atom moved.", "The crystal has an inversion, which with time reversal keeps every level twofold, so no band's spins are split.", "Coordinates of k are in the reciprocal axes of the conventional cell.", "The remaining notes are on the crystal's structure and ground state.", "In a crystal of molecules, the gap in r²SCAN+rVV10 was typically 35 to 45% narrower than by G₀W₀ in our tests."], "caution": "The crystal's structure or ground state is in some doubt; see the notes after the results.", "structure": {"cell": {"a": 6.068, "b": 9.329, "c": 9.497, "alpha": 86.59, "beta": 72.22, "gamma": 86.2}, "sites": [["C", "2i", 0.0161, 0.4715, 0.1921], ["C", "2i", 0.0428, 0.7724, 0.5403], ["C", "2i", 0.0659, 0.793, 0.3826], ["C", "2i", 0.06, 0.3105, 0.2144], ["C", "2i", 0.094, 0.1367, 0.8171], ["C", "2i", 0.1226, 0.1589, 0.6667], ["C", "2i", 0.1214, 0.8366, 0.0796], ["C", "2i", 0.1742, 0.2668, 0.3363], ["C", "2i", 0.2815, 0.7644, 0.2776], ["C", "2i", 0.3085, 0.7861, 0.1277], ["C", "2i", 0.3045, 0.3853, 0.3755], ["C", "2i", 0.3317, 0.1315, 0.2876], ["H", "2i", 0.115, 0.4829, 0.7133], ["H", "2i", 0.1428, 0.853, 0.9623], ["H", "2i", 0.1594, 0.266, 0.1087], ["H", "2i", 0.1779, 0.5257, 0.1676], ["H", "2i", 0.1893, 0.478, 0.4192], ["H", "2i", 0.2415, 0.0983, 0.8531], ["H", "2i", 0.2392, 0.0536, 0.2491], ["H", "2i", 0.2915, 0.1365, 0.5885], ["H", "2i", 0.3868, 0.3447, 0.4582], ["H", "2i", 0.3924, 0.0806, 0.3761], ["H", "2i", 0.4266, 0.7223, 0.3141], ["H", "2i", 0.4419, 0.4214, 0.2782], ["H", "2i", 0.475, 0.7591, 0.0487], ["H", "2i", 0.4843, 0.1616, 0.1975], ["O", "2i", 0.1589, 0.7586, 0.7382], ["O", "2i", 0.2862, 0.4606, 0.916], ["N", "2i", 0.0752, 0.4962, 0.9337], ["N", "2i", 0.2185, 0.7888, 0.5852]], "relaxed_in": "r²SCAN+rVV10", "starting_structure": "a measured one from the Crystallography Open Database"}, "values": {"r²SCAN_gap_without_the_coupling_eV": 2.82, "r²SCAN_gap_with_the_coupling_eV": 2.81, "valence_top_at": "zone-boundary point k = (0, 0.5, 0)", "conduction_bottom_at": "Γ", "valence_spin_splitting_meV": 0, "valence_spin_splitting_coefficient_α_eV_Å": 0, "conduction_spin_splitting_meV": 0, "conduction_spin_splitting_coefficient_α_eV_Å": 0}, "ground_state": {"method": "r²SCAN+rVV10", "program": "dft", "energy_above_hull_meV_per_atom": 297, "magnetic_order": "none"}, "notes_on_the_results": {"notes": ["Without the coupling, neither edge is a threefold level that lies clear of the other bands, so no split-off energy is given.", "The remaining notes are on the crystal's structure and ground state.", "Its volume ends 8% smaller than in the measured structure from which it began. The calculation leaves out thermal and zero-point expansion.", "Another structure of this formula, a measured one (COD 2231669) in space group C2/c, made of separate C₆H₇ON molecules, lies 154 meV per atom below the crystal."]}, "run_times": {"this_property": ["r²SCAN single point, 2 runs (60 atoms): 8 s (24 k-points) and 13 s (72 k-points) on 16 vCPUs (AMD EPYC).", "r²SCAN single point with band energies, 2 runs (60 atoms, 24 k-points): 8 s (bands at 15 k-points) and 19 s (bands at 85 k-points) on 16 vCPUs (AMD EPYC).", "r²SCAN+SOC single point with band energies (60 atoms, 24 k-points, with a search for the band edges over many further k-points): 22 s on 16 vCPUs (AMD EPYC).", "Together these used 19 vCPU-minutes."]}}